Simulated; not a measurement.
{"formula": "Pt2RhSe6", "space_group": "C2/m", "property": "electric field gradients and quadrupole couplings", "method": {"name": "r²SCAN+rVV10", "program": "dft", "known_error": "In our tests on 74 crystals, 83 quadrupole couplings of various elements lay typically 10% from the measured ones, and within 25% four times in five, though small ones can be far off."}, "notes": ["The gradients are for atoms at rest. Vzz is the tensor's principal value of largest size. A site's number counts its element's sites in the structure's order.", "Spin–orbit coupling is left out, which can move the gradients at and beside Pt. In our tests it moved some heavy elements' by next to nothing, and Bi's in Bi₂Se₃ by over half."], "caution": "Some of these results are doubtful; see the notes after them.", "values": {"sites": {"Pt": {"Vzz_1e21_V_per_m2": null}, "Rh": {"Vzz_1e21_V_per_m2": 3.68, "asymmetry": 0.31, "Vzz_axis": "at 63° to its shortest bond (to Se)"}, "Se1": {"Vzz_1e21_V_per_m2": -12.4, "asymmetry": 0.15}, "Se2": {"Vzz_1e21_V_per_m2": -2.32, "asymmetry": 0.04}, "Se3": {"Vzz_1e21_V_per_m2": 12.3, "asymmetry": 0.31}}}, "structure": {"cell": {"a": 11.959, "b": 3.717, "c": 8.178, "beta": 95.15}, "sites": [["Pt", "4i", 0.3333, 0, 0.6678], ["Rh", "2a", 0, 0, 0], ["Se", "4i", -0.0254, 0, 0.6967], ["Se", "4i", 0.3078, 0, 0.3573], ["Se", "4i", 0.3613, 0, 0.9757]], "relaxed_in": "r²SCAN+rVV10", "starting_structure": "a calculated one from the Alexandria database"}, "ground_state": {"method": "r²SCAN+rVV10", "program": "dft", "energy_above_hull_meV_per_atom": 8, "magnetic_order": "none"}, "notes_on_the_results": {"notes": ["In 10²¹ V/m², Vzz comes out as +8.68 (asymmetry 0.14) at Pt. That isn't given as a value, since it's what is left of large parts that cancel, on which our codes have disagreed.", "By Löwdin's projections, Rh's d orbitals hold 8.15 electrons, and dxy + dx²−y² − (dxz + dyz)/2 − dz² is −0.02, with z along the axis of Vzz. These counts move charge from anions to cations, so they compare only between sites with like neighbours, and to about 0.03 electron. A positive imbalance makes Vzz more positive, but uneven p orbitals, which aren't counted, often outweigh it.", "At Se1, Se2 and Se3, a coarser mesh of k-points may change the gradient by up to a quarter, or by 0.04 × 10²¹ V/m² where it is small.", "The remaining notes are on the crystal's structure and ground state.", "The crystal's relaxation moved far from the starting structure."]}, "run_times": {"this_property": ["r²SCAN+rVV10 single point with electric field gradients, 2 runs (9 atoms): 21 s (1,152 k-points) and 49 s (2,400 k-points) on 16 vCPUs (AMD EPYC).", "r²SCAN+rVV10 single point (9 atoms, 540 k-points): 18 s on 16 vCPUs (AMD EPYC).", "Together these used 23 vCPU-minutes."]}}